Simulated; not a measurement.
{"formula": "Ba5Mg", "space_group": "C2/m", "property": "magnetic moments under pressure", "method": {"name": "r²SCAN, from cells of slightly less and more volume with the shape and atoms relaxed, at 0 K", "program": "dft", "known_error": "In our tests of r²SCAN on three strongly magnetic metals, the net moment's fall with pressure was within 12% of the measured one in two of them, but three times too small in YFe₂, and in 29 crystals whose d ln m/d ln V was 1 or more, another meta-GGA found no magnetic order in half, and typically differed by a factor of two in the rest."}, "caution": "Some of these results are doubtful; see the notes after them.", "structure": {"cell": {"a": 15.493, "b": 4.545, "c": 10.941, "beta": 113.39}, "sites": [["Ba", "2a", 0, 0, 0], ["Ba", "4i", 0.3363, 0, 0.2167], ["Ba", "4i", 0.365, 0, 0.6336], ["Mg", "2c", 0, 0, 0.5]], "relaxed_in": "r²SCAN", "starting_structure": "a calculated one, made by putting other elements into a structure from the Materials Project or the Crystallography Open Database and relaxing it with the learned potential PET-OMat"}, "values": {"log_moment_slope_with_log_volume": 0.1, "hydrostatic_bulk_modulus_GPa": 9.3}, "ground_state": {"method": "r²SCAN", "program": "dft", "energy_above_hull_meV_per_atom": 7, "magnetic_order": "antiferromagnetic"}, "notes_on_the_results": {"notes": ["With 2% less and more volume (steps of 0.02 in ln V), and the shape and atoms relaxed, in the same magnetic order, the pressure changes by +0.19 and −0.18 GPa, which is a bulk modulus of 9.3 GPa. Each 1% of volume changes a by 0.34%, b by 0.28% and c by 0.36%, and the angles too.", "The integral of the spin density's size, which is 0.53 μB per atom, changes by −0.22% when squeezed and by +0.16% when stretched, so d ln m/d ln V is 0.10.", "Its elastic constants didn't settle whether the structure is mechanically stable, and these results are for it with its symmetry kept.", "The remaining notes are on the crystal's structure and ground state.", "Only some starts reach its moments, and DFT often gives such a metal moments that the real one lacks, so this one's may not be real.", "Against the structure on which the magnetic orders were first compared, the lowest one's relaxation strains the crystal by up to 3.2% and shifts atoms by up to 0.07 Å."]}, "run_times": {"this_property": ["r²SCAN relaxation in a fixed cell, 7 runs (12 atoms, 144 k-points, spin-polarised): from 43 s (1 step) to 88 s (3 steps) on 16 vCPUs (AMD EPYC), summing to 7.8 min."]}}